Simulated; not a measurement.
{"fragment": "RuO4", "formula": "RuO4", "covered_by": "Si*, 8 in the cell, or 5.9 a nm²", "face": "Ru(10-15)", "about": "Part of a network of reactions for the thermal atomic layer deposition of Ru on itself. The slab was cut from the crystal at rev-vdW-DF2's lattice (a = 2.711, c = 4.276 Å), and is 7.2 Å thick, with its lowest 50% of atoms held. It has narrow (0001) terraces, between steps of both close-packed sorts. In rev-vdW-DF2's tests of this slab with Cl, CO and an adatom, a finer k-mesh than the energies' moved an energy of adsorption by up to 0.01 eV (0.6%), a wider cell (where the site was the same) by 0.01 eV (0.6%), and more held layers by 0.13 eV (7.0%), where the percentages are of those energies' mean size.", "method": "Plane-wave PAW DFT in our DFT code. rev-vdW-DF2 made the structures and vibrations, from starts that learned potentials proposed, and r²SCAN+rVV10, optB88-vdW and RPBE are single points on those structures. optB88-vdW is close kin to rev-vdW-DF2, so their agreement shows little. RPBE has no dispersion, so it binds large fragments too weakly, to the slab and to each other. A star marks what is adsorbed. Energies are electronic, with no zero-point energy unless they say so. PET-MAD ran with D3 dispersion. The slab is Ru80, with its lowest 40 atoms held, in a cell of 1.35 nm² by 22.5 Å, with a dipole correction. Its k-mesh is 2×2 shifted for structures and 3×3 for energies, which are extrapolated from a Gaussian smearing of 0.2 eV. Each energy had a search for lower electronic states. rev-vdW-DF2's also tested for a magnet, and the other methods have spin only where it found one. In a bond or a structure the slab's atoms are marked (s) and the layer's (l), and z is from the slab's highest atom under the layer alone. Atoms count as bonded within 1.22 times the sum of their covalent radii plus 0.1 Å, and hollows of different stacking aren't told apart. Wavenumbers are with the slab held still, so by the reduced mass the stretch of a bond to one of its atoms is too low, by up to about half where that atom is much the lighter. The layer is held still too, so the stretch of a heavy atom's bond to one of its light atoms can be several times too low. The layer serves as the surface. Its atoms stay near their places in the lowest arrangement found in which all touch the slab, and none of the slab's moves by over about 1.8 Å. Each energy is taken against that layer alone. Whatever the equation names is added to the whole layer. Whether such a layer would form, or last at a process's temperature, isn't tested here.", "the_layer_alone_in_rev-vdW-DF2": {"copies_by_their_bonds": {"Si to 5 Ru": 8}, "contacts_of_bonding_length_between_copies": {"Si–Si": 8}}, "known_errors": ["Against 9 binding energies of H, O and small molecules on Ru, Rh and Ir, derived from measurements, the mean absolute error was 0.33 eV (29% of the mean size) in rev-vdW-DF2, 0.49 (43%) in r²SCAN+rVV10, 0.33 (29%) in optB88-vdW and 0.29 (25%) in RPBE. In rev-vdW-DF2, all of them were too strong. RPBE's error is mostly that of NH₃ and two alkanes, which it binds too weakly or not at all. In rev-vdW-DF2, 7 differences between them of over 0.2 eV (0.61 on average) were 25% off, and 100% had the right sign. So rev-vdW-DF2 missed our pass mark (0.2 eV and 25%, with differences under 50% off and 85% right in sign). Trends between faces are barely tested. No measured case had a halogen, a precursor or a large ligand, or was on Mo or a compound.", "In all 26 whole reactions that were checked against tabulated enthalpies (of metal halides, carbonyls and RuO₄), all four methods put the way from the gaseous precursor to the film too far uphill, by a mean 1.6 to 1.9 eV a molecule (47% to 57% of the mean size). Their spread doesn't show this error, and how it's shared among the steps is unknown.", "That check is of clean faces. Among spectators only two values were checked, water's binding among O on Ru and CO's barrier to burning among O on Rh (with 0.44 of a layer, against the measured 0.5), and the mean absolute error was 0.18 eV (20% of the mean size) in rev-vdW-DF2, 0.33 (37%) in r²SCAN+rVV10, 0.18 (21%) in optB88-vdW and 0.27 (30%) in RPBE. These are too few for a pass.", "A lower arrangement may exist. A fragment that is no step's reactant has seldom had such a start.", "Of 161 random states and tops on covered faces, a search twice as long from another seed found one lower by over 0.1 eV for 29 (18%), by 1.12 eV at most, and only a higher one for 25. It found one for 1 of the 2 that had none.", "In 14 random cases with no spin in the narrower cells, VASP's r²SCAN+rVV10 gave the saddles' heights over their two ends within 0.008 eV of this program's on average (1.0% of their mean size), and 0.04 eV at worst."], "search": "The learned potential PET-MAD relaxed 112 starts, and then 96 changes to the lowest. The starts brought the free molecule down onto the layer, and as that could bond its centre to the surface, 72 more were docked. Another learned potential relaxed the lowest again, with more starts. DFT relaxed 5 of the proposed structures.", "reaction": "RuO4(g) → RuO4*", "its_energy_eV": {"covered": {"rev-vdW-DF2": -6.63, "r²SCAN+rVV10": -7.56, "optB88-vdW": -6.69, "RPBE": -4.72, "range": "2.84 eV, 44% of their mean size (0.93 eV without RPBE)", "signs": "agree"}}, "in_rev-vdW-DF2": {"bonded": "Ru to 3 Ru and 1 Si; O to 1 Ru (×2); O to 1 Si; O to 1 Ru and 1 Si", "bonds_to_the_slab_Å": {"Ru1–Ru(s)": [2.51, 2.68, 3.13], "Ru1–Si(l)": [2.96], "O2–Ru(s)": [1.93], "O3–Ru(s)": [1.93], "O4–Si(l)": [1.64], "O5–Si(l)": [1.66], "O5–Ru(s)": [2.22]}, "own_bonds_Å": {"Ru1–O2": 1.87, "Ru1–O3": 1.85, "Ru1–O4": 1.97, "Ru1–O5": 2.18}, "bader_charge_e": -2.88, "bader_charges_e": {"Ru1": 1.29, "O2": -0.77, "O3": -0.76, "O4": -1.32, "O5": -1.32}, "work_function_eV": {"the_layer_alone": 4.97, "with_it": 5.31}, "structure_Å": "Ru1 0.00 0.00 1.56; O2 -1.10 1.51 1.69; O3 -1.35 -1.21 1.95; O4 1.71 0.92 1.89; O5 1.28 -1.73 1.18; Ru(s) 0.03 0.67 -0.86; Ru(s) 0.32 -2.04 -0.79; Ru(s) -2.05 -1.01 0.17; Si(l) 2.57 1.01 0.50; Ru(s) -2.20 1.78 0.14; Si(l) 2.76 -1.72 0.42"}, "notes": ["So that value says nothing of the layer's effect, and isn't given."], "run_times": ["a search for a fragment's layers with the learned potential PET-MAD (112 atoms): 3,566 s on 16 vCPUs (AMD EPYC).", "anneals by molecular dynamics, and relaxations with a learned potential, and not DFT (88 atoms): 108 s on one shared H100.", "relaxations with a learned potential, and not DFT, 2 runs (88 to 93 atoms): 2 to 20 s each on one shared H100.", "rev-vdW-DF2 relaxation of a slab in our DFT code, 8 runs (88 to 93 atoms): 86 to 620 s each on 16 vCPUs (AMD EPYC, Intel Xeon).", "rev-vdW-DF2 single point on a slab in our DFT code, with a search for lower electronic states, 5 runs (88 to 93 atoms): 59 to 783 s each on 16 vCPUs (AMD EPYC, Intel Xeon).", "a search for a fragment's poses with the learned potential PET-MAD (93 atoms): 1,675 s on 16 vCPUs (Intel Xeon).", "r²SCAN+rVV10 single point on a slab in our DFT code, with a search for lower electronic states, 2 runs (88 to 93 atoms): 337 to 346 s each on 16 vCPUs (AMD EPYC).", "optB88-vdW single point on a slab in our DFT code, with a search for lower electronic states, 2 runs (88 to 93 atoms): 63 to 72 s each on 16 vCPUs (AMD EPYC).", "RPBE single point on a slab in our DFT code, with a search for lower electronic states, 2 runs (88 to 93 atoms): 60 to 90 s each on 16 vCPUs (AMD EPYC, Intel Xeon).", "rev-vdW-DF2 force constants of an adsorbate by finite differences in our DFT code (93 atoms): 843 s on 16 vCPUs (AMD EPYC)."]}